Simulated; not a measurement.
{"title": "Co-reactant's ligand exchange, on β-Si₃N₄(0001) with 6.0 NH₂ and 6.0 NH per nm²: first MoCl₅ binds at N–H and loses Cl as HCl; and in this step NH₃ replaces the grafted group's Cl with NH₂, releasing HCl, helped by one NH₃ from the gas, which leaves bound to the hydrogen halide", "sort": "co-reactant's ligand exchange", "process": "Steps of this sort occur in a co-reactant's half-cycle of atomic layer deposition. These molecules and this surface are one of many combinations that were calculated for comparison, and need not be a working process.", "equation": "N–MoCl₄* + NH₃ + NH₃ → N–MoCl₃(NH₂)* + NH₃·HCl", "notation": "A star marks what is bound to the surface. The atoms before a grafted atom count the surface's hydrogens that its ligands have taken, and it may be bonded to more. Energies from the gas include the helping molecule's own adsorption.", "surface": "β-Si₃N₄(0001) with 6.0 NH₂ and 6.0 NH per nm², carrying the product of N–H* + MoCl₅ → N–MoCl₄* + HCl. Its Mo atom is bonded to one N of the face's own. Beyond those equations, a proton has moved between the face's own groups, making an NH₂ bonded to two Si", "molecules": ["MoCl₅, molybdenum pentachloride", "NH₃, ammonia"], "series": [{"series": "on β-Si₃N₄(0001) with 6.0 NH₂ and 6.0 NH per nm²: first MCl₅ binds at N–H and loses Cl as HCl; and in this step NH₃ replaces the grafted group's Cl with NH₂, releasing HCl, helped by one NH₃ from the gas, which leaves bound to the hydrogen halide", "what_changes": "the central atom M", "here": "Mo"}, {"series": "on β-Si₃N₄(0001) with 6.0 NH₂ and 6.0 NH per nm²: first a precursor of Mo binds at N–H and loses Cl as HCl; and in this step NH₃ replaces the grafted group's Cl with NH₂, releasing HCl, helped by one NH₃ from the gas, which leaves bound to the hydrogen halide", "what_changes": "the rest of the precursor", "here": "MoCl₅"}, {"series": "on β-Si₃N₄(0001) with 6.0 NH₂ and 6.0 NH per nm²: first MoCl₅ binds at N–H and loses Cl as HCl; and in this step NH₃ replaces the grafted group's Cl with NH₂, releasing HCl, with or without a helper, whose own adsorption counts in energies from the gas", "what_changes": "the helping molecule", "here": "one NH₃ from the gas, which leaves bound to the hydrogen halide"}], "method": {"slab": "The slab was cut from the bulk crystal, with five atomic planes. Its lowest layers are held at the bulk's places, and their cut bonds are capped with H. Its top was annealed with the learned potential PET-MAD-S 1.6, and r²SCAN+rVV10 then chose among several forms. The cell has r²SCAN+rVV10's own lattice constants. The crystal's own narrow channels run straight through the slab, to its held back. For this record DFT relaxed all but the 60 held atoms of the slab's 163 (MoSi₄₅N₆₉H₄₄Cl₄), in a periodic cell of 13.16 by 13.16 Å at 120° (1.50 nm²) that is 27.5 Å high.", "dft": "Plane-wave PAW DFT in our DFT code, with a cutoff of 510 eV (around which the plane waves fade out), the Γ point alone, Gaussian smearing of 0.01 eV and a dipole correction. Each gas is one molecule in a box, at the same cutoff. Structures were converged on r²SCAN+rVV10's own forces, to 0.03 eV/Å unless a doubt says otherwise, by our optimiser, in which a learned potential only chooses the next point. Each energy is then a single point with a search for lower electronic states, magnetic ones included. The values in HSE06-D3(BJ), rev-vdW-DF2, RPBE and ωB97M-V are such single points on r²SCAN+rVV10's structures, and not those methods' own minima or saddles. RPBE has no dispersion term, so can put a state that dispersion binds, as it does a large adsorbed molecule, far too high.", "search": "Paths were searched with the potential PET-MAD (PET-MAD-S 1.6, learned from r²SCAN without spin), with D3(BJ) added. From 4 choices of reacting atoms it relaxed 302 poses with the bonds half made, tried to climb from 40 of them to saddles, and drove the bonds from 20 other starts, and found 24 paths, repeats included. A second learned potential made 166 further searches for saddles and relaxed 200 poses of the adsorbed gas. 6 of the lowest paths were then tried in DFT. The record gives one that runs downhill from the gas if there is one, and otherwise the lowest, preferring those without side reactions. Each saddle has a negative curvature in DFT, and was followed down on both sides. A lower path, or another reaction altogether, may exist. Any barrier between the gas and the path's start wasn't searched for in DFT.", "zero_point_terms": "They are harmonic, from the vibrations of 14 atoms at and around the reacting bonds, with all the others held. Each is for r²SCAN+rVV10's own states, and needn't suit a method whose value is between others.", "warnings": "The optimiser's points go through the program's interface for dynamics, which can warn of a trajectory's energy whenever the search jumps to an unrelated structure. A real change of electronic state at a given structure shows against its single point, and is then listed as a doubt."}, "known_errors": ["This sort of step missed our check against measurements. Against 4 measured apparent activation energies, of silanes with silica's OH and of water with Al–CH₃, with zero-point terms added, r²SCAN+rVV10 was off by 0.27 eV on average (31% of their mean size), and too low in 2. On the same structures the error was 0.26 eV (30%) in HSE06-D3(BJ), 0.28 eV (33%) in rev-vdW-DF2, 0.48 eV (56%) in RPBE. Of 5 differences over 0.3 eV between those cases, r²SCAN+rVV10 had the right sign in 3, and was off by 0.45 eV (55%) on average. One reference was measured in supercritical CO₂, and one is our slope through two measured rates. No barrier of a metal precursor, or on a nitride, was checked. As a rough test of energies, one molecule's ligand exchanges in r²SCAN+rVV10 released this share of a whole cycle's measured heat, which includes the film's condensation: 72% for Al₂O₃.", "In 97 random steps of this kind, searched with one potential, a second search with twice the tries found a path more than 0.1 eV lower, or one with no barrier, in 16, where barriers averaged 0.9 eV. Three slower ones hadn't ended, and neither search can find a mechanism that wasn't among its routes.", "On our structures, mostly of non-metals, VASP's single points repeated 133 of r²SCAN+rVV10's barriers to 0.008 eV on average (1% of their mean size), and 159 reaction energies to 0.012 eV (1%). A finer k-mesh moved such values by under 0.01 eV on average (under 1%), and by 0.17 eV at most.", "Energies are electronic ones, extrapolated to no smearing, with no zero-point, thermal or entropy terms and no spin–orbit coupling. They hold for this slab and coverage, and the slab's size wasn't varied for this case."], "doubts": ["Some of these results are doubtful; see the notes after them."], "reacting_bonds": {"site_and_mechanism": "at the grafted Mo, with NH₃ taking the proton", "bonds_to_form": ["Mo159–N164"], "bonds_to_break": ["N164–H165", "Mo159–Cl160"], "pairs_that_the_search_drew_together": ["H165–N168", "H165–Cl160"]}, "outcome": "Two saddles were found on the path. The path's largest rise is from the adsorbed complex to the products apart.", "values": [{"quantity": "barrier", "definition": "The energy of saddle 1 less that of the adsorbed complex. It's the path's largest rise from a minimum to a later saddle. The path itself starts 0.08 eV above the latter, and no barrier between those two was calculated.", "eV": {"r²SCAN+rVV10": 0.97, "HSE06-D3(BJ)": 0.94, "rev-vdW-DF2": 0.95, "RPBE": 0.92, "ωB97M-V": 1.01}, "agreement": "The slab's 4 methods with dispersion span 0.07 eV, or 7% of r²SCAN+rVV10's value.", "zero_point_term_to_add_eV": {"r²SCAN+rVV10": 0.0}}, {"quantity": "saddle's energy from the gas", "definition": "The energy of saddle 1 less that of the reactants apart. It's negative where the saddle lies below the gas's level.", "eV": {"r²SCAN+rVV10": -0.38, "HSE06-D3(BJ)": -0.32, "rev-vdW-DF2": -0.25, "RPBE": 0.46, "ωB97M-V": -0.34}, "agreement": "The slab's 4 methods with dispersion agree on the sign, and span 0.13 eV, or 34% of r²SCAN+rVV10's value. RPBE, without dispersion, has the opposite sign to r²SCAN+rVV10.", "zero_point_term_to_add_eV": {"r²SCAN+rVV10": 0.18}}, {"quantity": "reverse barrier, out of an earlier well", "definition": "The energy of saddle 1 less that of intermediate 1. It's the largest such rise on the way back from the path's end. Intermediate 1 comes before the step's own change is complete, and from the path's end back to it the largest rise is only 0.06 eV in r²SCAN+rVV10.", "eV": {"r²SCAN+rVV10": 0.48, "HSE06-D3(BJ)": 0.52, "rev-vdW-DF2": 0.53, "RPBE": 0.64, "ωB97M-V": 0.47}, "agreement": "The slab's 4 methods with dispersion span 0.06 eV, or 13% of r²SCAN+rVV10's value.", "zero_point_term_to_add_eV": {"r²SCAN+rVV10": -0.01}}, {"quantity": "largest rise", "definition": "Each method's own largest rise from one state to a later one, between the reactants and the products, among the states that it calculated. In r²SCAN+rVV10 it's from the adsorbed complex to the products apart.", "eV": {"r²SCAN+rVV10": 1.7, "HSE06-D3(BJ)": 1.66, "rev-vdW-DF2": 1.54, "RPBE": 0.92, "ωB97M-V": 1.85}, "agreement": "The slab's 4 methods with dispersion span 0.31 eV, or 18% of r²SCAN+rVV10's value.", "zero_point_term_to_add_eV": {"r²SCAN+rVV10": -0.16}}, {"quantity": "adsorption energy", "definition": "The energy of the adsorbed complex less that of the reactants apart. It's negative where the gas binds, before it reacts. Only places near the reacting sites were searched.", "eV": {"r²SCAN+rVV10": -1.35, "HSE06-D3(BJ)": -1.26, "rev-vdW-DF2": -1.2, "RPBE": -0.46, "ωB97M-V": -1.36}, "agreement": "The slab's 4 methods with dispersion agree on the sign, and span 0.16 eV, or 12% of r²SCAN+rVV10's value. RPBE, without dispersion, has the same sign as r²SCAN+rVV10.", "zero_point_term_to_add_eV": {"r²SCAN+rVV10": 0.18}}, {"quantity": "reaction energy", "definition": "The energy of the products apart less that of the reactants apart. It's negative where the step releases energy. The surface after was relaxed from this path's end, and may not be in its lowest form.", "eV": {"r²SCAN+rVV10": 0.35, "HSE06-D3(BJ)": 0.4, "rev-vdW-DF2": 0.34, "RPBE": 0.4, "ωB97M-V": 0.49}, "agreement": "The slab's 4 methods with dispersion agree on the sign, and span 0.15 eV, or 43% of r²SCAN+rVV10's value. RPBE, without dispersion, has the same sign as r²SCAN+rVV10.", "zero_point_term_to_add_eV": {"r²SCAN+rVV10": 0.02}}, {"quantity": "reaction energy to the lowest product found", "definition": "The same equation's energy, to the lowest product of a separate search over sites and conformers, which a learned potential proposed and DFT relaxed. No path to that product was calculated. This case's series take this value. Its route or site, before it relaxed: at the grafted Mo, with NH₃ taking the proton. In it Mo159 is bonded to N151, N164, Cl163, Cl162 and Cl160; N164 is bonded to H167, H166 and Mo159.", "eV": {"r²SCAN+rVV10": 0.2, "HSE06-D3(BJ)": 0.25, "rev-vdW-DF2": 0.19, "RPBE": 0.27, "ωB97M-V": 0.34}, "agreement": "The slab's 4 methods with dispersion agree on the sign, and span 0.15 eV, or 75% of r²SCAN+rVV10's value. RPBE, without dispersion, has the same sign as r²SCAN+rVV10."}, {"quantity": "reaction energy before anything leaves", "definition": "The energy of the path's end less that of the reactants apart.", "eV": {"r²SCAN+rVV10": -0.74, "HSE06-D3(BJ)": -0.68, "rev-vdW-DF2": -0.64, "RPBE": 0.01, "ωB97M-V": -0.63}, "agreement": "The slab's 4 methods with dispersion agree on the sign, and span 0.11 eV, or 15% of r²SCAN+rVV10's value.", "zero_point_term_to_add_eV": {"r²SCAN+rVV10": 0.18}}, {"quantity": "desorption energy of what leaves", "definition": "The energy of the products apart less that of the path's end. It includes the surface's relaxation afterwards, and no barrier to it was searched for.", "eV": {"r²SCAN+rVV10": 1.09, "HSE06-D3(BJ)": 1.08, "rev-vdW-DF2": 0.98, "RPBE": 0.39, "ωB97M-V": 1.11}, "agreement": "The slab's 4 methods with dispersion agree on the sign, and span 0.13 eV, or 12% of r²SCAN+rVV10's value. RPBE, without dispersion, has the same sign as r²SCAN+rVV10.", "zero_point_term_to_add_eV": {"r²SCAN+rVV10": -0.16}}], "rate_constants": {"about": "log₁₀ of rates in s⁻¹ over one saddle at one site, by harmonic transition-state theory. Each takes its method's energies, and r²SCAN+rVV10's quantum vibrations of the atoms that the zero-point terms cover, with those under 50 cm⁻¹ raised to that. The spread is that of the methods with dispersion. It isn't the whole error, since tunnelling, other paths, anharmonic motion and the other atoms' entropy are left out. None is given where a barrier is too low for the theory, or from a molecule that the method binds by under 3kT. They haven't been checked against measurements, and aren't rates of growth or etching.", "tables": [{"of": "From the adsorbed complex over saddle 1. The molecule can desorb instead, so this doesn't rank gases by how readily they react. The products lie above this saddle, so the whole step can be far slower.", "rates": [{"celsius": 100, "log10_per_second": {"r²SCAN+rVV10": -1.2, "HSE06-D3(BJ)": -0.8, "rev-vdW-DF2": -1.0, "RPBE": -0.5, "ωB97M-V": -1.8}, "spread_in_decades": 1.0}, {"celsius": 200, "log10_per_second": {"r²SCAN+rVV10": 1.5, "HSE06-D3(BJ)": 1.8, "rev-vdW-DF2": 1.7, "RPBE": 2.1, "ωB97M-V": 1.0}, "spread_in_decades": 0.8}, {"celsius": 300, "log10_per_second": {"r²SCAN+rVV10": 3.2, "HSE06-D3(BJ)": 3.5, "rev-vdW-DF2": 3.4, "RPBE": 3.7, "ωB97M-V": 2.9}, "spread_in_decades": 0.6}, {"celsius": 400, "log10_per_second": {"r²SCAN+rVV10": 4.5, "HSE06-D3(BJ)": 4.7, "rev-vdW-DF2": 4.6, "RPBE": 4.9, "ωB97M-V": 4.2}, "spread_in_decades": 0.5}]}, {"of": "Backwards from intermediate 1 over saddle 1.", "rates": [{"celsius": 100, "log10_per_second": {"r²SCAN+rVV10": 5.8, "HSE06-D3(BJ)": 5.3, "rev-vdW-DF2": 5.2, "RPBE": 3.7, "ωB97M-V": 6.0}, "spread_in_decades": 0.8}, {"celsius": 200, "log10_per_second": {"r²SCAN+rVV10": 7.2, "HSE06-D3(BJ)": 6.8, "rev-vdW-DF2": 6.7, "RPBE": 5.5, "ωB97M-V": 7.3}, "spread_in_decades": 0.6}, {"celsius": 300, "log10_per_second": {"r²SCAN+rVV10": 8.1, "HSE06-D3(BJ)": 7.7, "rev-vdW-DF2": 7.6, "RPBE": 6.6, "ωB97M-V": 8.2}, "spread_in_decades": 0.6}, {"celsius": 400, "log10_per_second": {"r²SCAN+rVV10": 8.7, "HSE06-D3(BJ)": 8.4, "rev-vdW-DF2": 8.3, "RPBE": 7.5, "ωB97M-V": 8.8}, "spread_in_decades": 0.5}]}]}, "notes": ["Where two minima follow each other on the path, the saddle between them wasn't located. They can differ in conformation or in bonding.", "DFT's first path began with a bond already parted or formed, and the way there raised its top to -0.20 eV from the reactants apart in r²SCAN+rVV10. It then tried the proposed paths that start whole and whose saddles lay below that. This record gives the second path. The first's last energy is +0.27 eV."], "states": {"about": "All of these are r²SCAN+rVV10's, unless a key names another method. An atom's number is its place in the cell, and a bonded neighbour is any atom within about 1.3 times the sum of the covalent radii, which at a saddle can be a mere contact. Energies count from the surface before the step, with any arriving gas far away. An imaginary wavenumber is from DFT's curvature along a direction that the optimiser's model gave, so its size is a lower limit. Stiff vibrations are the harmonic ones above 1300 cm⁻¹, of the atoms around the reacting bonds alone. Atoms' moments are Hirshfeld's. A slab's gap and edges are those of the whole thin slab at its k-points, surface states and underside included, so they aren't the material's own. Where a molecule has no bound empty level, its LUMO is a state of its box. The dipole is the whole cell's, and is positive where its positive end is on top.", "in_order": [{"state": "the surface before the step", "is": "a minimum", "lengths_Å": {"Mo159–Cl160": 2.35}, "bonded_neighbours_Å": {"Mo159": "N151 1.72, Cl163 2.34, Cl160 2.35, Cl161 2.36, Cl162 2.38", "Cl160": "Mo159 2.35"}, "bader_charges_e": {"Mo159": 2.09, "Cl160": -0.59}, "moments_muB": {"cell": 1.0, "Mo159": 0.84}, "gap_eV": {"r²SCAN+rVV10": 1.89, "HSE06-D3(BJ)": 3.07}, "band_edges_from_the_vacuum_eV": {"r²SCAN+rVV10": {"highest_filled": -5.71, "lowest_empty": -3.83}, "HSE06-D3(BJ)": {"highest_filled": -6.57, "lowest_empty": -3.5}}, "dipole_e_Å": -0.96}, {"state": "the first arriving gas", "is": "a molecule of NH₃", "lengths_Å": {"N164–H165": 1.01}, "stiff_vibrations_per_cm": [1669, 1671, 3472, 3592, 3593], "bonded_neighbours_Å": {"N164": "H166 1.01, H165 1.01, H167 1.01", "H165": "N164 1.01"}, "bader_charges_e": {"N164": -1.05, "H165": 0.35}, "homo_lumo_gap_eV": {"r²SCAN+rVV10": 6.23, "HSE06-D3(BJ)": 6.76}}, {"state": "the second arriving gas", "is": "a molecule of NH₃", "stiff_vibrations_per_cm": [1669, 1671, 3472, 3592, 3593], "bonded_neighbours_Å": {"N168": "H170 1.01, H169 1.01, H171 1.01"}, "bader_charges_e": {"N168": -1.05}, "homo_lumo_gap_eV": {"r²SCAN+rVV10": 6.23, "HSE06-D3(BJ)": 6.76}}, {"state": "the adsorbed complex", "is": "a minimum off the path, the lowest that was found with the gas whole, which may lie at another site", "energy_eV": -1.35, "lengths_Å": {"N164–H165": 1.01, "H165–N168": 6.28, "N164–Mo159": 2.4, "H165–Mo159": 2.89}, "bonded_neighbours_Å": {"Mo159": "N151 1.74, N164 2.40, Cl160 2.38, Cl163 2.40, Cl162 2.40, Cl161 2.41", "N164": "H165 1.01, H166 1.01, H167 1.01, Mo159 2.40", "H165": "N164 1.01", "N168": "H170 1.01, H171 1.01, H169 1.02"}, "bader_charges_e": {"Mo159": 2.14, "N164": -1.11, "H165": 0.4, "N168": -1.1, "sum over the atoms from the gas": 0.1}, "moments_muB": {"cell": 1.0, "Mo159": 0.88}, "gap_eV": {"r²SCAN+rVV10": 1.94, "HSE06-D3(BJ)": 3.13}, "dipole_e_Å": -0.06}, {"state": "the path's start", "is": "a minimum", "energy_eV": -1.27, "lengths_Å": {"Mo159–N164": 2.37, "N164–H165": 1.03, "Mo159–Cl160": 2.38, "H165–N168": 2.0, "H165–Cl160": 2.96}}, {"state": "saddle 1", "is": "a saddle", "energy_eV": -0.38, "lengths_Å": {"Mo159–N164": 2.15, "N164–H165": 1.04, "Mo159–Cl160": 3.92, "H165–N168": 1.93, "H165–Cl160": 3.16}, "angles_deg": {"H165–N164–Mo159": 116, "Cl160–Mo159–N164": 49}, "imaginary_wavenumber_per_cm": 55, "bonded_neighbours_Å": {"Mo159": "N151 1.72, N164 2.15, Cl163 2.31, Cl162 2.36, Cl161 2.37", "Cl160": "none", "N164": "H166 1.02, H165 1.04, H167 1.04, Mo159 2.15", "H165": "N164 1.04", "N168": "H171 1.01, H170 1.01, H169 1.02"}, "bader_charges_e": {"Mo159": 2.1, "Cl160": -0.79, "N164": -1.2, "H165": 0.48, "N168": -1.09}, "moments_muB": {"cell": 1.0, "Mo159": 0.86}, "gap_eV": {"r²SCAN+rVV10": 1.91, "HSE06-D3(BJ)": 2.86}, "dipole_e_Å": -0.22}, {"state": "intermediate 1", "is": "a minimum", "energy_eV": -0.86, "lengths_Å": {"Mo159–N164": 2.18, "N164–H165": 1.02, "Mo159–Cl160": 4.92, "H165–N168": 2.3, "H165–Cl160": 3.41}, "bonded_neighbours_Å": {"Mo159": "N151 1.71, N164 2.18, Cl163 2.32, Cl161 2.35, Cl162 2.35", "Cl160": "none", "N164": "H166 1.02, H165 1.02, H167 1.04, Mo159 2.18", "H165": "N164 1.02", "N168": "H171 1.01, H170 1.01, H169 1.02"}, "bader_charges_e": {"Mo159": 2.09, "Cl160": -0.79, "N164": -1.16, "H165": 0.44, "N168": -1.1}, "moments_muB": {"cell": 1.0, "Mo159": 0.85}, "gap_eV": {"r²SCAN+rVV10": 1.91, "HSE06-D3(BJ)": 2.94}, "dipole_e_Å": -0.53}, {"state": "intermediate 2", "is": "a minimum", "energy_eV": -0.85, "lengths_Å": {"Mo159–N164": 2.14, "N164–H165": 1.06, "Mo159–Cl160": 4.91, "H165–N168": 1.77, "H165–Cl160": 3.18}}, {"state": "saddle 2", "is": "a saddle", "energy_eV": -0.69, "lengths_Å": {"Mo159–N164": 2.07, "N164–H165": 1.36, "Mo159–Cl160": 5.03, "H165–N168": 1.25, "H165–Cl160": 3.13}, "angles_deg": {"H165–N164–Mo159": 113, "Cl160–Mo159–N164": 30}, "imaginary_wavenumber_per_cm": 666, "bonded_neighbours_Å": {"Mo159": "N151 1.72, N164 2.07, Cl163 2.34, Cl162 2.36, Cl161 2.38", "Cl160": "none", "N164": "H166 1.02, H167 1.03, H165 1.36, Mo159 2.07", "H165": "N168 1.25, N164 1.36", "N168": "H171 1.01, H170 1.01, H169 1.04, H165 1.25"}, "bader_charges_e": {"Mo159": 2.11, "Cl160": -0.8, "N164": -1.22, "H165": 0.52, "N168": -1.12}, "moments_muB": {"cell": 1.0, "Mo159": 0.86}, "gap_eV": {"r²SCAN+rVV10": 1.97, "HSE06-D3(BJ)": 3.11}, "dipole_e_Å": -0.11}, {"state": "the path's end", "is": "a minimum", "energy_eV": -0.74, "lengths_Å": {"Mo159–N164": 2.02, "N164–H165": 1.75, "Mo159–Cl160": 5.12, "H165–N168": 1.07, "H165–Cl160": 3.17}, "bonded_neighbours_Å": {"Mo159": "N151 1.73, N164 2.02, Cl163 2.36, Cl162 2.37, Cl161 2.41", "Cl160": "none", "N164": "H166 1.01, H167 1.02, Mo159 2.02", "H165": "N168 1.07", "N168": "H171 1.01, H170 1.02, H165 1.07, H169 1.08"}, "bader_charges_e": {"Mo159": 2.12, "Cl160": -0.78, "N164": -1.23, "H165": 0.51, "N168": -1.12}, "moments_muB": {"cell": 1.0, "Mo159": 0.87}, "gap_eV": {"r²SCAN+rVV10": 2.0, "HSE06-D3(BJ)": 3.2}, "dipole_e_Å": 0.03}, {"state": "the surface after the step", "is": "a minimum", "lengths_Å": {"Mo159–N164": 1.98}, "stiff_vibrations_per_cm": [1517, 3486, 3595], "bonded_neighbours_Å": {"Mo159": "N151 1.75, N164 1.98, Cl163 2.36, Cl162 2.37, Cl161 2.38", "N164": "H166 1.01, H167 1.01, Mo159 1.98"}, "bader_charges_e": {"Mo159": 2.15, "N164": -1.2}, "moments_muB": {"cell": 1.0, "Mo159": 0.86}, "gap_eV": {"r²SCAN+rVV10": 1.99, "HSE06-D3(BJ)": 3.19}, "band_edges_from_the_vacuum_eV": {"r²SCAN+rVV10": {"highest_filled": -5.36, "lowest_empty": -3.37}, "HSE06-D3(BJ)": {"highest_filled": -6.22, "lowest_empty": -3.02}}, "dipole_e_Å": -0.65}, {"state": "the leaving gas", "is": "a molecule of NH₄Cl", "lengths_Å": {"H165–N168": 1.57, "H165–Cl160": 1.38}, "stiff_vibrations_per_cm": [1658, 1658, 1711, 3481, 3605, 3605], "bonded_neighbours_Å": {"Cl160": "H165 1.38", "H165": "Cl160 1.38", "N168": "H171 1.01, H169 1.01, H170 1.01"}, "bader_charges_e": {"Cl160": -0.56, "H165": 0.43, "N168": -1.05}, "homo_lumo_gap_eV": {"r²SCAN+rVV10": 6.22, "HSE06-D3(BJ)": 6.55}}]}, "structures": {"about": "Positions in Å of the reacting groups and the atoms that hold them, with the vacuum along +z. The slab is periodic in its plane, so two bonded atoms may be printed a cell apart. The minima and saddles are r²SCAN+rVV10's.", "the path's start": "N151 0.24 5.22 14.51; Mo159 0.01 5.17 16.24; Cl160 -1.12 3.09 16.48; Cl161 2.08 4.02 16.74; Cl162 -2.12 6.22 16.57; Cl163 1.03 7.24 16.84; N164 -0.07 5.04 18.61; H165 0.11 4.09 18.98; H166 0.63 5.66 18.99; H167 -0.97 5.35 18.94; N168 0.62 2.18 19.27; H169 -0.08 1.76 18.67; H170 1.46 2.25 18.71; H171 0.81 1.53 20.03", "saddle 1": "N151 0.42 5.26 14.62; Mo159 0.75 5.49 16.30; Cl160 -2.58 3.51 15.68; Cl161 2.16 3.67 16.86; Cl162 -0.59 7.33 16.91; Cl163 2.61 6.81 16.64; N164 -0.60 4.50 17.66; H165 -0.35 3.53 17.93; H166 -0.75 5.08 18.49; H167 -1.50 4.40 17.16; N168 -0.49 1.61 17.80; H169 -1.30 1.59 17.18; H170 0.32 1.38 17.23; H171 -0.61 0.87 18.48", "saddle 2": "N151 0.21 5.21 14.45; Mo159 0.08 5.14 16.16; Cl160 -4.29 2.65 16.51; Cl161 -0.07 2.80 16.62; Cl162 -0.10 7.39 16.83; Cl163 2.21 5.09 17.13; N164 -1.92 5.07 16.72; H165 -2.12 4.43 17.89; H166 -2.36 5.99 16.72; H167 -2.50 4.42 16.17; N168 -2.44 3.61 18.78; H169 -3.15 3.06 18.25; H170 -1.66 3.02 19.01; H171 -2.85 4.01 19.62", "the path's end": "N151 0.21 5.22 14.44; Mo159 0.07 5.17 16.16; Cl160 -4.34 2.61 16.61; Cl161 -0.15 2.80 16.55; Cl162 0.03 7.45 16.79; Cl163 2.17 4.99 17.22; N164 -1.87 5.20 16.73; H165 -2.11 4.23 18.17; H166 -2.29 6.12 16.75; H167 -2.49 4.53 16.26; N168 -2.42 3.37 18.71; H169 -3.17 2.94 18.07; H170 -1.62 2.74 18.78; H171 -2.79 3.59 19.63"}, "notes_on_the_results": {"doubts": ["At saddle 1 none of the step's own bonds is clearly forming or breaking: each is either well beyond a bond's length or little changed by the unstable mode, in which Cl160 moves most. So it's either a very loose saddle or that of another motion on the way, such as a group's turning. Values that rest on it are this path's, and a better path may lie lower."]}, "run_times": ["search for the lowest product with the learned potential PET-MAD and D3(BJ), 2 runs (165 to 171 atoms): 625 to 632 s each on 16 vCPUs (AMD EPYC, Intel Xeon).", "first guesses at the step's saddles with the learned potential PET-MAD and D3(BJ), 2 runs (165 to 171 atoms): 772 to 776 s each on 16 vCPUs (AMD EPYC).", "relaxations with a learned potential, and not DFT, 3 runs (163 to 171 atoms): 33 to 47 s each on one shared H100.", "checks of the proposed structures with the learned potential PET-MAD and D3(BJ), 3 runs (165 to 171 atoms): 50 to 284 s each on 8 vCPUs (AMD EPYC).", "r²SCAN+rVV10 relaxation in our DFT code, with the learned potential PET-MAD choosing the steps, 14 runs (159 to 171 atoms): 32 to 289 s each on 16 vCPUs (AMD EPYC).", "r²SCAN+rVV10 single point in our DFT code, with a search for lower electronic states, 25 runs (159 to 171 atoms): 38 to 232 s each on 16 vCPUs (AMD EPYC).", "r²SCAN+rVV10 relaxation of a molecule in our DFT code, with the learned potential PET-MAD choosing the steps, 4 runs (4 to 6 atoms): 14 to 71 s each on 8 vCPUs (AMD EPYC, Intel Xeon).", "r²SCAN+rVV10 single point of a molecule in our DFT code, with a search for lower electronic states, 4 runs (4 to 6 atoms): 14 to 48 s each on 8 vCPUs (AMD EPYC).", "search for the step's paths with the learned potential PET-MAD and D3(BJ) (171 atoms): 15,857 s on 16 vCPUs (AMD EPYC).", "searches for saddles and their ends with a learned potential, and not DFT, 3 runs (171 atoms): 29 to 355 s each on one shared H100.", "turning groups about their bonds, with no energies: 4 s on 4 vCPUs (Intel Xeon).", "r²SCAN+rVV10 search for saddles and their ends in our DFT code, with the learned potential PET-MAD choosing the steps, 4 runs (171 atoms): 1,868 to 7,025 s each on 16 vCPUs (AMD EPYC).", "rev-vdW-DF2 single point in our DFT code, with a search for lower electronic states, 4 runs (163 to 171 atoms): 81 to 100 s each on 16 vCPUs (AMD EPYC).", "RPBE single point in our DFT code, with a search for lower electronic states, 4 runs (163 to 171 atoms): 45 to 69 s each on 16 vCPUs (AMD EPYC).", "HSE06-D3(BJ) single point in our DFT code, with a search for lower electronic states, 4 runs (163 to 171 atoms): 13 to 17 s each on one H200.", "ωB97M-V single point in our DFT code, with a search for lower electronic states, 4 runs (163 to 171 atoms): 31 to 47 s each on one H200.", "rev-vdW-DF2 single point of a molecule in our DFT code, with a search for lower electronic states, 3 runs (4 to 6 atoms): 11 to 21 s each on 8 vCPUs (AMD EPYC).", "RPBE single point of a molecule in our DFT code, with a search for lower electronic states, 3 runs (4 to 6 atoms): 7 to 14 s each on 8 vCPUs (AMD EPYC).", "HSE06-D3(BJ) single point of a molecule in our DFT code, with a search for lower electronic states, 3 runs (4 to 6 atoms): 15 to 25 s each on 8 vCPUs (AMD EPYC).", "ωB97M-V single point of a molecule in our DFT code, with a search for lower electronic states, 3 runs (4 to 6 atoms): 34 to 57 s each on 8 vCPUs (AMD EPYC).", "rev-vdW-DF2 single points on 5 structures in our DFT code, with a search for lower electronic states, 2 runs (171 atoms): 437 to 907 s each on 16 vCPUs (AMD EPYC, Intel Xeon).", "RPBE single points on 5 structures in our DFT code, with a search for lower electronic states, 2 runs (171 atoms): 235 to 361 s each on 16 vCPUs (AMD EPYC).", "HSE06-D3(BJ) single points on 5 structures in our DFT code, with a search for lower electronic states, 2 runs (171 atoms): 60 to 62 s each on one H200.", "ωB97M-V single points on 5 structures in our DFT code, with a search for lower electronic states, 2 runs (171 atoms): 170 to 183 s each on one H200.", "r²SCAN+rVV10 force constants by finite differences in our DFT code, 12 runs (163 to 171 atoms): 771 to 1,885 s each on 16 vCPUs (AMD EPYC).", "r²SCAN+rVV10 force constants by finite differences in our DFT code, 3 runs (4 to 6 atoms): 47 to 127 s each on 8 vCPUs (AMD EPYC)."]}